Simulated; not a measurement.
{"formula": "C12H13CdI2N5", "space_group": "P-1", "property": "orbital make-up of the electronic states", "method": {"name": "r²SCAN+rVV10, with Löwdin's projections of the states", "program": "our DFT code", "known_error": "In our tests on 61 crystals, our DFT code and VASP agreed within 0.05 eV on a centre and 1 point on a share nine times in ten, but another choice of orbitals often changes a share by 10 to 60% of itself, and typically moves a centre by 0.1 eV, or by 0.3 for an early metal's d and 0.7 for a metal's p."}, "notes": ["Our DFT code projects the states on free atoms' orbitals, made orthogonal by Löwdin's method, and our own script averages over energy, so counts and shares are approximate.", "A shell's centre is the mean energy of the middle 80% of its filled states, over all its element's atoms, and its marks are the means around their 10% and 90% points. Its count includes its share of the bonds, so a formally empty shell has one too.", "In our tests against measurement (in arXiv:1505.05245 and arXiv:2007.11150), r²SCAN put the d states of Zn and Cd 1.6 to 3.2 eV too high.", "Energies are from the valence-band top, and states are counted down to −12 eV, or −17 for Cd 4d. A shell may have gaps between its marks, so its centre is a mean and needn't be a level. Weight in a distant band can pull a mark far out, and the centre too.", "The shares of the highest filled and the lowest empty state are means over any states that are degenerate with them. Those within 0.3 eV can differ, since a flatter band nearby can outweigh that state.", "The rest of the states lies in shells that aren't named, such as most elements' outer s, or in no orbital, as between the atoms. Most metals' empty p shells aren't projected on, so their neighbours' counts and shares take in part of that weight.", "These states are calculated without spin–orbit coupling, which would split I 5p.", "The remaining notes are on the crystal's structure and ground state.", "In a crystal of molecules, the gap in r²SCAN+rVV10 was typically 35 to 45% narrower than by G₀W₀ in our tests.", "With spin–orbit coupling a gap in r²SCAN+rVV10 is usually too narrow, so it needn't be nearer the real one than the gap without."], "caution": "Some of these results are doubtful; see the notes after them.", "structure": {"cell": {"a": 7.717, "b": 9.921, "c": 11.088, "alpha": 78.42, "beta": 86.73, "gamma": 78.69}, "sites": [["Cd", "2i", 0.2293, 0.2224, 0.2629], ["C", "2i", 0.0088, 0.2201, 0.7648], ["C", "2i", 0.0785, 0.8252, 0.537], ["C", "2i", 0.1234, 0.8349, 0.4157], ["C", "2i", 0.1279, 0.2463, 0.5469], ["C", "2i", 0.247, 0.4655, 0.5502], ["C", "2i", 0.2858, 0.3057, 0.5631], ["C", "2i", 0.3015, 0.6731, 0.1705], ["C", "2i", 0.351, 0.3998, 0.8973], ["C", "2i", 0.3808, 0.5316, 0.1775], ["C", "2i", 0.3922, 0.7823, 0.1276], ["C", "2i", 0.4331, 0.2578, 0.9066], ["C", "2i", 0.4416, 0.5077, 0.8555], ["N", "2i", 0.008, 0.2101, 0.6366], ["N", "2i", 0.0774, 0.2241, 0.4412], ["N", "2i", 0.1048, 0.5366, 0.2362], ["N", "2i", 0.1309, 0.6684, 0.2086], ["N", "2i", 0.2525, 0.454, 0.2178], ["H", "2i", 0.0115, 0.8784, 0.1769], ["H", "2i", 0.1346, 0.2427, 0.786], ["H", "2i", 0.146, 0.8511, 0.6093], ["H", "2i", 0.1525, 0.4985, 0.6204], ["H", "2i", 0.1927, 0.5165, 0.4601], ["H", "2i", 0.2332, 0.8701, 0.3624], ["H", "2i", 0.2133, 0.4241, 0.9256], ["H", "2i", 0.3446, 0.2566, 0.6523], ["H", "2i", 0.3304, 0.8916, 0.1197], ["H", "2i", 0.3685, 0.5024, 0.5606], ["H", "2i", 0.3566, 0.1773, 0.943], ["H", "2i", 0.3846, 0.2739, 0.4943], ["H", "2i", 0.3797, 0.6167, 0.8498], ["I", "2i", -0.0001, 0.1831, 0.1001], ["I", "2i", 0.4439, 0.9388, 0.7174]], "relaxed_in": "r²SCAN+rVV10", "starting_structure": "a measured one from the Crystallography Open Database"}, "values": {"filled_shells": {"Cd 4d": {"electrons_per_atom": 10.0, "centre_eV": -7.37, "lower_mark_eV": -7.7, "upper_mark_eV": -6.5}, "C 2p": {"electrons_per_atom": 2.8, "centre_eV": -5.37, "lower_mark_eV": -10.0, "upper_mark_eV": -1.4}, "N 2p": {"electrons_per_atom": 3.2, "centre_eV": -5.47, "lower_mark_eV": -10.8, "upper_mark_eV": -1.9}, "H 1s": {"electrons_per_atom": 0.7, "centre_eV": -5.93, "lower_mark_eV": -10.4, "upper_mark_eV": -3.4}, "I 5p": {"electrons_per_atom": 5.6, "centre_eV": -0.75, "lower_mark_eV": -1.9, "upper_mark_eV": -0.1}}, "shares_within_0.3_eV_of_the_valence_band_top_percent": {"I 5p": 90, "C 2p": 6, "N 2p": 1, "Cd 4d": 1, "the rest": 1}, "shares_within_0.3_eV_of_the_conduction_band_bottom_percent": {"N 2p": 57, "C 2p": 38, "H 1s": 1, "the rest": 4}, "shares_of_the_highest_filled_state_percent": {"I 5p": 97, "C 2p": 1, "Cd 4d": 1, "the rest": 1}, "shares_of_the_lowest_empty_state_percent": {"N 2p": 57, "C 2p": 37, "H 1s": 2, "the rest": 4}}, "ground_state": {"method": "r²SCAN+rVV10", "program": "our DFT code", "energy_above_hull_meV_per_atom": 212, "magnetic_order": "none"}, "notes_on_the_results": {"notes": ["What a shell has below the lowest energy that is counted, as in the 2s bands of N, O and F, is left out, so its count can be short. That limit may run through a band here, so the marks and centres of C 2p, N 2p and H 1s may depend on it.", "The remaining notes are on the crystal's structure and ground state.", "The ground state's band edges weren't searched for again with spin–orbit coupling, so its gap with that may be too wide."]}, "run_times": {"this_property": ["Our DFT code, r²SCAN+rVV10 single point with density of states (66 atoms, 36 k-points, 240-point k-mesh for the density of states): 8.9 min on 16 vCPUs (Intel Xeon)."]}}